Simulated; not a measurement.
{"formula": "MgCoSn", "space_group": "P4/nmm", "property": "Bader charges", "method": {"name": "r²SCAN, with Bader's analysis of the density", "program": "our DFT code", "known_error": "In our tests on over 100 crystals, our DFT code's and VASP's mean charges of an element differed by 0.01 e in the median, and by about 0.3 e at most, in perchlorates, where our DFT code's match a calculation with all the electrons."}, "notes": ["A Bader charge is not an oxidation state: in a salt it's usually smaller, and in an alloy it also counts how the atoms share the space.", "Our own script averages the atoms' charges, and gives any maximum of the density on a bond between two like atoms of a non-metal or metalloid to those atoms.", "Electrons between the atoms, as in an electride, count as an atom's unless the density has a maximum there.", "The values leave out spin–orbit coupling.", "The remaining notes are on the crystal's structure and ground state.", "r²SCAN puts the magnetic metals Cr, Fe and Co too low in energy beside many of their compounds, so one that has been made can seem unstable, most of all where that element is among its competing phases. r²SCAN puts grey tin, the reference for Sn, about 0.1 eV per atom too far below white tin, the metal (against the real difference in Mehl et al., arXiv:2010.07168). So a metal's formation energy can be about 0.1 eV too high for each Sn atom, as our fit to measured intermetallics also finds, with a wide scatter. That changes its energy above the hull only where elemental Sn is a competing phase.", "r²SCAN can give a metal moments that are too large, or that the real one lacks, and can choose the wrong order."], "caution": "The crystal's structure or ground state is in some doubt; see the notes after the results.", "structure": {"origin_choice": 2, "cell": {"a": 4.237, "c": 6.196}, "sites": [["Mg", "2c", 0.25, 0.25, 0.2798], ["Co", "2a", 0.75, 0.25, 0], ["Sn", "2c", 0.25, 0.25, 0.7608]], "relaxed_in": "r²SCAN", "starting_structure": "a calculated one from the Alexandria database"}, "values": {"mean_charges_e": {"Mg": 1.56, "Co": -0.72, "Sn": -0.85}, "mean_basin_volumes_Å3": {"Mg": 6.6, "Co": 17.0, "Sn": 32.0}}, "ground_state": {"method": "r²SCAN", "program": "our DFT code", "energy_above_hull_meV_per_atom": 85, "magnetic_order": "antiferromagnetic"}, "notes_on_the_results": {"notes": ["The remaining notes are on the crystal's structure and ground state.", "In its magnetic order, a distortion strains the crystal by up to 1.0%, which is averaged out in the structure that is given."]}, "run_times": {"this_property": ["Our DFT code, r²SCAN single point with Bader charges (12 atoms, 400 k-points, spin-polarised): 52 s on 16 vCPUs (AMD EPYC)."]}}